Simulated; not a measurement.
{"formula": "TaB", "space_group": "Cmcm", "property": "thermal expansion", "method": {"name": "the quasi-harmonic approximation to first order (Grüneisen's relation), by finite displacements in r²SCAN", "program": "The DFT code for the forces and stresses, with our own scripts for the phonons and their sums", "known_error": "In our test of r²SCAN on 24 metals, mostly elements, the mean coefficient near 300 K was typically 10% from the measured one, and nine in ten were within 27%, while along an axis r²SCAN and PBEsol differed by up to 7 × 10⁻⁶/K in seven metals, and by 17 in a layered one."}, "notes": ["The phonons are frozen waves at 2 special wavevectors, in supercells of up to 16 atoms, with the crystal pulled and pushed by up to 0.8%.", "The modes and the stiffness are kept as at 0 K, so above 300 K a real crystal's coefficient usually rises further than these do.", "The full quasi-harmonic approximation, which lets the crystal soften as it swells and here, as a simplification, takes each frequency as a straight line in the strain, is no surer than the first order.", "In our test, a finer set of wavevectors typically moved the Grüneisen parameter of a group of modes by under 0.1, but by up to 0.4, and its mean frequency by up to 6%.", "The listed modes are at the volume of 0 K, and their Grüneisen parameters are for pressure from all sides. A single mode's is less sure than a group's, above all at a low frequency.", "In a metal the axes are much less sure than their mean.", "Left out are defects, melting and other changes of phase, and any anharmonicity beyond the modes' shift with strain.", "A mean coefficient is over the directions, and at one temperature unless a range is named. The bulk moduli are Reuss's bound. Those at 0 and 300 K are the static lattice's at those temperatures' volumes, so they have only the softening that comes from swelling. The modes are grouped by frequency, and their Grüneisen parameters are weighted by heat capacity. Those, the thermal pressures and any compliances are at the volume of 0 K with zero-point motion, and the mean coefficient is the thermal pressure over three times the modulus there.", "Wavevectors q are in the reciprocal axes of the conventional cell.", "The values leave out spin–orbit coupling."], "values": {"mean_linear_expansion_at_300_K_1e-6_per_K": 4.9, "expansion_by_axis_at_300_K_1e-6_per_K": {"a": 4.8, "b": 5.4, "c": 4.4}, "thermal_pressure_by_axis_at_300_K_MPa_per_K": {"a": 4.2, "b": 4.5, "c": 4.2}, "compliances_at_0_K_per_TPa": {"S11": 2.23, "S22": 1.91, "S33": 2.04, "S12": -0.44, "S13": -0.62, "S23": -0.33}, "mean_linear_expansion_by_temperature_1e-6_per_K": {"100 K": 2.1, "200 K": 3.8, "300 K": 4.9, "400 K": 5.5, "500 K": 5.8, "700 K": 6.2, "1000 K": 6.4, "1300 K": 6.5}, "mean_linear_expansion_from_300_to_1000_K_1e-6_per_K": 6.0, "fully_quasi_harmonic_expansion_at_300_K_1e-6_per_K": 5.0, "mean_gruneisen_parameter_at_300_K": 1.56, "mean_frequency_by_half_of_the_modes_cm-1": {"lower": 171, "upper": 578}, "gruneisen_parameter_by_half_of_the_modes": {"lower": 1.6, "upper": 1.6}, "part_of_mean_expansion_by_half_of_the_modes_1e-6_per_K": {"lower": 3.1, "upper": 1.8}, "thermal_pressure_at_300_K_MPa_per_K": 4.3, "zero_point_swelling_percent_of_volume": 0.52, "volume_at_300_K_Å3_per_atom": 11.31, "density_at_300_K_g_per_cm3": 14.07, "static_bulk_modulus_GPa": 299, "bulk_modulus_at_0_K_GPa": 294, "bulk_modulus_at_300_K_GPa": 292, "heat_capacity_at_constant_pressure_at_300_K_J_per_K_mol_atoms": 18.9, "specific_heat_at_300_K_J_per_g_K": 0.197, "electrons_part_of_heat_capacity_J_per_K_mol_atoms": 0.1, "calculated_wavevectors": [{"at": "q = (0, 1/2, 1/4)", "percent_of_zone": 50.0, "modes_as_cm-1_and_gruneisen_parameter": [[114, 1.5], [124, 1.6], [171, 1.65], [172, 1.74], [187, 1.36], [205, 1.75], [491, 1.66], [544, 1.47], [565, 1.65], [579, 1.52], [587, 1.46], [653, 1.66]]}, {"at": "q = (1/2, 0, 1/4)", "percent_of_zone": 50.0, "modes_as_cm-1_and_gruneisen_parameter": [[167, 1.4], [170, 1.5], [175, 1.6], [180, 1.45], [192, 1.61], [195, 1.83], [496, 1.67], [525, 1.36], [578, 1.75], [623, 1.4], [635, 1.67], [658, 1.25]]}]}, "measured": ["Measured: bulk modulus 302 GPa (compression measurement).", "Measured: density 14.28 g/cm³.", "Measured: density 14.19 g/cm³ (orthorhombic, theoretical density).", "Measured: density 14190 kg/m³ (CrB type).", "Measured: heat capacity 47.34 J/(mol K) (CrB type).", "Measured: volume 11.21 Å³/atom (diffraction)."], "structure": {"cell": {"a": 3.279, "b": 8.683, "c": 3.155}, "sites": [["Ta", "4c", 0, 0.1455, 0.25], ["B", "4c", 0, 0.44, 0.25]], "relaxed_in": "r²SCAN", "starting_structure": "a measured one from the Crystallography Open Database"}, "ground_state": {"method": "r²SCAN", "program": "dft", "energy_above_hull_meV_per_atom": 0, "magnetic_order": "none"}, "notes_on_the_results": {"notes": ["The wavevectors were chosen by the learned potentials PET-OMAD and PET-MAD, which give 5.2 and 5.4 × 10⁻⁶/K for the mean coefficient, on structures that the potentials relaxed and DFT didn't. In our tests such a set typically missed a denser one's mean coefficient by 1%, and one time in ten by 4%, and an axis by three times as much.", "No mode at these wavevectors has a negative Grüneisen parameter.", "In DFT the crystal has no imaginary mode at the wavevectors that were calculated for these numbers, near the volume that zero-point motion gives it. The electrons are smeared by 0.25 eV, which can hide an instability that comes from states near the Fermi level. The crystal is stable throughout the zone in the learned potentials PET-OMAD, PET-MAD and PET-OMat, on structures that the potentials relaxed and DFT didn't.", "A separate calculation of its harmonic spectrum, by frozen waves, found no imaginary mode at its own wavevectors."]}, "run_times": {"this_property": ["The learned potential PET-OMAD, relaxation, and quasi-harmonic phonons in supercells (4-atom unit cell): 2.1 min on 4 vCPUs (AMD EPYC).", "The learned potential PET-MAD, relaxation, and quasi-harmonic phonons in supercells (4-atom unit cell): 3.0 min on 4 vCPUs (AMD EPYC).", "The learned potential PET-OMat, relaxation, and quasi-harmonic phonons in supercells (4-atom unit cell): 1.9 min on 4 vCPUs (AMD EPYC).", "r²SCAN single point, 20 runs (4 atoms, 3,240 k-points): 13 to 19 s each on 4 vCPUs (AMD EPYC), summing to 5.3 min.", "r²SCAN single point, 42 runs (16 atoms): from 11 s to 18 s (both of those: 180 k-points) on 16 vCPUs (AMD EPYC), summing to 9.6 min.", "Together these used 3.4 vCPU-hours."]}}